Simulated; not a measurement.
{"material": "amorphous Si₇₈Y₂₂ oxynitride with 78% N", "family": "silicate glasses and oxynitrides", "design": {"base": "Si", "second": "Y", "second_percent": 22, "third": null, "third_percent": 0, "fourth": null, "fourth_percent": 0, "nitrogen": 78}, "nominal_atomic_percent": {"N": 44.95, "O": 12.68, "Si": 33.05, "Y": 9.32}, "method": "One cell of this glass, which learned potentials quenched from the melt and DFT then relaxed. One cell's values scatter about the glass's. Springs kept the hot anions from pairing. So fast a quench leaves more disorder than a real glass has, and the composition may really crystallise or unmix. VASP then calculated the cells in r²SCAN+rVV10 at one k-point, without spin. A cell counts as relaxed if no force is over 0.15 eV/Å. A learned potential proposes how the ions follow a strain or a field, and directions in which it slides are pinned. That can leave one cell's modulus a fifth too high. The moduli are Voigt's averages, an upper bound. Neighbours are counted within 1.32 times the cation's usual distance to its three nearest anions, and their means are over the cations. The mean bond length averages each kind of bond's median. The formation energy is from the elements' crystals and molecules, whose runs had their own cutoff and k-meshes, with no correction. The electrons' responses are plain r²SCAN's. The spectrum is of independent electrons on a finer mesh, with the empty bands raised by HSE06's shift. Tauc's line is fitted where α is 30,000 to 200,000 per cm, and no gap is given where it ends well below the cells' lowest transitions. The index is at 633 nm, from ε∞ in a finite field, with that spectrum's dispersion.", "check_against_measurements": {"summary": "Against measurements on dense films and bulk glasses of oxides and oxynitrides, this method's mean error, and its root-mean-square error in a change, were: density 1% low and 5% (45 cases); Young's modulus 18% low and 21% (29 cases); index 1% high and 3% (34 cases); dielectric constant κ 3% low and 37% (76 cases); Tauc gap 13% low and 23% (31 cases, and 1 with no value). Over amorphous materials of all sorts, they were 1% high and 2% for 50 bond lengths, and 1% high and 13% for 53 coordination numbers. No formation energy or thermal conductivity was compared.", "properties": {"density": {"bar": "met", "least_change_taken_as_resolved": "12%"}, "Young's modulus": {"bar": "missed, with an error in a change of 21% (23% among films), against a bar of 11% and 64% for predicting no change", "least_change_taken_as_resolved": "26%"}, "refractive index": {"bar": "missed, with an error in a change of 4.1% among films, against a bar of 3.5% and 19% for predicting no change", "least_change_taken_as_resolved": "7%"}, "dielectric constant κ": {"bar": "missed, with an error in a change of 37% (45% among films), against a bar of 15% and 90% for predicting no change", "least_change_taken_as_resolved": "45%"}, "Tauc gap": {"bar": "missed, with an error in a change of 23%, against a bar of 9% and 39% for predicting no change", "least_change_taken_as_resolved": "26%"}, "mean bond length": {"bar": "missed, with an error in a change of 2.7% among films, against a bar of 2% and 22% for predicting no change", "least_change_taken_as_resolved": "4%"}, "mean coordination number": {"bar": "missed, with an error in a change of 13% (15% among films), against a bar of 10% and 69% for predicting no change", "least_change_taken_as_resolved": "17%"}}}, "atoms_in_the_cell": {"N": 44, "O": 13, "Si": 32, "Y": 10}, "density_g_per_cm3": 3.646, "youngs_modulus_gpa": 190.56, "mean_coordination": 4.786, "mean_bond_length_angstrom": 1.99, "formation_energy_ev_per_atom": -1.707, "static_dielectric_constant": 11.956, "refractive_index": 2.044, "tauc_gap_ev": 4.576, "bulk_modulus_gpa": 135.767, "shear_modulus_gpa": 75.256, "electronic_dielectric_constant": 4.048, "hse06_gap_between_levels_at_gamma_ev": 4.334, "failures": [], "structure_from_the_learned_potential": {"cubic_cell_side_angstrom": 10.608, "positions_angstrom": {"N": [[0.641, 7.674, 5.072], [6.574, 4.696, 1.299], [2.312, 6.488, 10.574], [2.886, 0.426, 3.192], [6.859, 10.252, 9.393], [8.197, 7.87, 9.047], [0.524, 8.412, 9.424], [4.338, 8.57, 2.822], [5.255, 2.71, 10.266], [8.651, 6.484, 4.521], [4.196, 10.523, 8.103], [0.676, 4.08, 0.614], [8.93, 10.427, 0.964], [6.985, 7.641, 2.286], [3.968, 4.877, 9.078], [3.995, 8.209, 6.097], [1.911, 6.658, 7.706], [3.601, 4.571, 1.009], [5.607, 0.403, 4.044], [5.997, 6.379, 6.986], [9.91, 6.15, 9.963], [6.476, 9.229, 7.04], [1.724, 9.298, 7.181], [0.214, 10.599, 5.263], [7.888, 4.183, 6.96], [4.968, 0.245, 1.333], [2.591, 2.395, 9.378], [1.214, 2.495, 4.566], [9.483, 2.12, 6.31], [6.406, 1.354, 7.09], [10.475, 4.763, 5.805], [10.445, 3.707, 8.475], [5.436, 3.892, 6.961], [2.173, 3.472, 6.949], [2.813, 0.551, 5.986], [8.881, 9.164, 3.84], [5.121, 2.789, 2.476], [4.94, 5.807, 3.315], [9.409, 1.288, 3.365], [0.45, 9.573, 2.727], [6.786, 2.846, 4.768], [0.719, 1.122, 7.918], [7.309, 1.941, 0.683], [8.919, 10.141, 7.303]], "O": [[2.379, 9.45, 0.973], [6.879, 4.803, 9.348], [3.204, 8.531, 9.323], [10.047, 7.233, 7.114], [1.079, 1.001, 1.014], [3.986, 2.475, 4.81], [9.378, 7.099, 1.975], [9.02, 1.334, 9.32], [5.197, 6.869, 0.057], [8.75, 3.853, 0.035], [2.449, 5.165, 5.002], [6.182, 7.681, 4.746], [1.588, 6.129, 2.364]], "Si": [[3.425, 9.625, 6.814], [4.532, 10.317, 2.919], [8.41, 7.579, 3.196], [1.878, 5.148, 1.075], [9.552, 3.776, 6.938], [1.248, 0.174, 6.576], [1.067, 7.78, 6.824], [5.579, 1.786, 1.1], [1.439, 4.0, 5.516], [6.513, 4.978, 7.778], [5.105, 4.51, 2.109], [10.31, 1.591, 4.778], [10.584, 9.168, 4.35], [6.734, 2.881, 6.459], [1.981, 7.464, 9.188], [3.765, 3.47, 10.026], [5.598, 7.472, 3.17], [9.365, 10.339, 2.553], [3.953, 5.894, 10.393], [10.148, 4.52, 10.008], [9.561, 0.982, 7.789], [1.337, 2.821, 8.274], [5.663, 7.898, 6.316], [5.883, 0.017, 7.99], [9.98, 6.393, 5.482], [5.46, 2.119, 4.005], [9.789, 7.422, 8.91], [2.694, 1.481, 4.522], [7.938, 0.582, 10.415], [6.952, 3.61, 0.023], [1.739, 10.533, 2.03], [7.812, 9.231, 8.206]], "Y": [[3.672, 5.503, 6.974], [2.845, 6.991, 3.89], [6.779, 5.259, 4.849], [4.036, 2.141, 7.324], [9.844, 2.291, 1.301], [4.659, 8.955, 0.302], [1.988, 10.532, 9.594], [7.651, 6.512, 0.378], [0.52, 7.792, 1.047], [7.504, 0.158, 5.324]]}}, "structure_relaxed_by_dft": {"cubic_cell_side_angstrom": 10.596, "positions_angstrom": {"N": [[0.625, 7.664, 5.081], [6.533, 4.689, 1.276], [2.271, 6.464, 10.563], [2.89, 0.416, 3.197], [6.859, 10.245, 9.369], [8.158, 7.856, 9.041], [0.498, 8.409, 9.424], [4.312, 8.543, 2.842], [5.243, 2.701, 10.237], [8.63, 6.457, 4.521], [4.229, 10.489, 8.14], [0.651, 4.055, 0.625], [8.896, 10.39, 0.973], [6.977, 7.604, 2.281], [3.97, 4.884, 9.075], [4.001, 8.186, 6.134], [1.887, 6.647, 7.706], [3.576, 4.558, 1.002], [5.62, 0.385, 4.001], [6.027, 6.407, 6.986], [9.888, 6.137, 9.951], [6.493, 9.241, 7.005], [1.718, 9.28, 7.179], [0.23, 10.589, 5.27], [7.896, 4.196, 6.94], [4.949, 0.217, 1.293], [2.584, 2.393, 9.392], [1.239, 2.477, 4.582], [9.471, 2.113, 6.307], [6.415, 1.384, 7.086], [10.483, 4.742, 5.795], [10.429, 3.697, 8.47], [5.444, 3.923, 6.903], [2.187, 3.481, 6.962], [2.838, 0.544, 6.014], [8.851, 9.153, 3.854], [5.11, 2.77, 2.454], [4.916, 5.788, 3.298], [9.37, 1.279, 3.389], [0.433, 9.579, 2.75], [6.803, 2.813, 4.743], [0.726, 1.134, 7.914], [7.295, 1.936, 0.663], [8.942, 10.126, 7.304]], "O": [[2.327, 9.44, 0.973], [6.862, 4.785, 9.324], [3.183, 8.509, 9.315], [10.013, 7.21, 7.122], [1.047, 1.024, 1.057], [4.014, 2.456, 4.816], [9.381, 7.101, 1.995], [9.02, 1.331, 9.322], [5.152, 6.91, 0.075], [8.718, 3.865, 0.045], [2.47, 5.157, 5.001], [6.165, 7.65, 4.723], [1.572, 6.095, 2.377]], "Si": [[3.425, 9.597, 6.851], [4.526, 10.265, 2.883], [8.39, 7.564, 3.207], [1.854, 5.129, 1.075], [9.551, 3.77, 6.931], [1.26, 0.173, 6.584], [1.049, 7.769, 6.822], [5.562, 1.763, 1.08], [1.463, 3.988, 5.517], [6.521, 4.99, 7.755], [5.08, 4.494, 2.103], [10.313, 1.589, 4.779], [10.555, 9.16, 4.368], [6.739, 2.897, 6.431], [1.948, 7.45, 9.189], [3.752, 3.483, 10.03], [5.57, 7.454, 3.136], [9.346, 10.318, 2.559], [3.923, 5.914, 10.389], [10.127, 4.512, 9.999], [9.566, 0.987, 7.785], [1.342, 2.825, 8.281], [5.675, 7.904, 6.292], [5.905, 0.036, 7.948], [9.968, 6.362, 5.47], [5.465, 2.099, 3.978], [9.755, 7.417, 8.914], [2.717, 1.459, 4.539], [7.939, 0.578, 10.407], [6.927, 3.601, 0.009], [1.727, 10.521, 2.05], [7.824, 9.216, 8.179]], "Y": [[3.672, 5.544, 6.978], [2.839, 6.982, 3.879], [6.729, 5.271, 4.845], [4.055, 2.164, 7.335], [9.81, 2.302, 1.315], [4.87, 9.051, 10.583], [1.95, 10.528, 9.637], [7.661, 6.471, 0.399], [0.53, 7.798, 1.063], [7.53, 0.223, 5.262]]}}, "run_times": ["melt and quench on the learned potential PET-MAD-S 1.6 (with VASP's single points, to correct its pressure), 6 runs (97 to 99 atoms): 2,909 to 5,270 s each on 4 vCPUs (AMD EPYC, Intel Xeon).", "r²SCAN+rVV10 relaxation in VASP, 6 runs (97 to 99 atoms): 177 to 574 s each on 16 vCPUs (AMD EPYC, Intel Xeon).", "r²SCAN response to a field in VASP, 4 runs (97 to 99 atoms): 1,291 to 1,931 s each on 16 vCPUs (AMD EPYC).", "r²SCAN+rVV10 force constants in VASP, 4 runs (97 to 99 atoms): 329 to 759 s each on 16 vCPUs (AMD EPYC, Intel Xeon).", "r²SCAN+rVV10 elastic constants in VASP, 6 runs (97 to 99 atoms): 440 to 1,134 s each on 16 vCPUs (AMD EPYC, Intel Xeon).", "HSE06 levels in VASP, 4 runs (97 to 99 atoms): 159 to 210 s each on 16 vCPUs (AMD EPYC, Intel Xeon).", "r²SCAN optical spectrum in VASP, 4 runs (97 to 99 atoms): 398 to 796 s each on 16 vCPUs (AMD EPYC)."]}